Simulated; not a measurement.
{"formula": "AgAuTeS3", "space_group": "P2_1/m", "property": "band gap", "method": {"name": "HSE06, without phonons or spin–orbit coupling, but for the values that name the coupling", "program": "dft", "known_error": "In our tests on 80 compounds of Cu or Ag, HSE06 missed the measured gap by 0.35 eV on average, and was usually too narrow."}, "notes": ["HSE06's band edges were sought on its k-mesh, at points where the ground state's bands lie at or near their edges, and where its own levels pointed to a narrower gap. So a place that symmetry doesn't fix is usually taken from those bands, and is only rough.", "The change that spin–orbit coupling makes to the gap is from HSE06 made self-consistent with it.", "Coordinates of k are in the reciprocal axes of the conventional cell.", "The remaining notes are on the crystal's structure and ground state.", "The ground state's two gaps alone don't show whether spin–orbit coupling has inverted the bands.", "r²SCAN puts Cu's and Ag's filled d levels too high, so such a compound's gap is typically 0.6 to 1.1 eV too narrow, and can close."], "structure": {"cell": {"a": 4.466, "b": 7.578, "c": 8.287, "beta": 91.45}, "sites": [["Ag", "2e", 0.4898, 0.25, 0.6587], ["Au", "2a", 0, 0, 0], ["Te", "2e", 0.4426, 0.25, 0.3301], ["S", "2e", 0.2968, 0.25, 0.9411], ["S", "4f", 0.0979, 0.0067, 0.2849]], "relaxed_in": "r²SCAN", "starting_structure": "a calculated one, made by putting other elements into a structure from the Materials Project or the Crystallography Open Database and relaxing it with the learned potential PET-OMat"}, "values": {"band_gap_eV": 0.48, "gap_type": "indirect", "valence_top_at": "zone-boundary point k = (0.5, 0, −0.5)", "conduction_bottom_at": "Γ", "least_direct_gap_eV": 1.36, "least_direct_gap_at": "near k = (0.44, 0, 0.13)", "band_gap_with_spin_orbit_eV": 0.52, "least_direct_gap_with_spin_orbit_eV": 1.37}, "ground_state": {"method": "r²SCAN", "program": "dft", "energy_above_hull_meV_per_atom": 18, "band_gap_eV": 0.0, "band_gap_with_spin_orbit_eV": 0.08, "magnetic_order": "none"}, "run_times": {"this_property": ["HSE06 single point with band energies, 3 runs (12 atoms): from 20 s (16 k-points, bands at 5 k-points) to 41 s (45 k-points, bands at 6 k-points) on 16 vCPUs (AMD EPYC), summing to 94 s.", "HSE06 single point, 3 runs (12 atoms): from 42 s (16 k-points) to 91 s (54 k-points) on 16 vCPUs (AMD EPYC), summing to 3.3 min.", "HSE06+SOC single point with band energies (12 atoms, 45 k-points, bands at 2 k-points): 2.7 min on 32 vCPUs (AMD EPYC).", "Together these used 2.8 vCPU-hours."]}}